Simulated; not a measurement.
{"formula": "BaFeF4", "space_group": "Cmc2_1", "property": "the electronic and static permittivities, Born charges and optical vibrations at Γ", "method": {"name": "the dielectric response, starting from the crystal as relaxed in PBE+U (U = 3.5 eV on Fe)", "program": "our DFT code", "run_in": "PBE+U", "as_run": ["Our DFT code calculated the response to a field and the vibrations at Γ by perturbation theory in PBE+U, for the relaxed crystal, in its magnetic order and averaged over that order's domains."], "by_quantity": ["birefringence: PBE+U, of the electrons alone, at long wavelengths; in size", "refractive index: PBE+U, of the electrons alone, at long wavelengths"], "in_general": "Perturbation theory gives the electronic permittivity and, except in most magnets, the Born charges. Where it can't take the ground state's functional, another stands in. Harmonic vibrations give the ions' part. Against measurements, r²SCAN's electronic permittivity was typically 5% off (HSE06's 2%), at worst 31% high or 66% low, and the top frequency 3%. Across 120 crystals, r²SCAN's static permittivity was typically 4% off below 20, and 21% above. Our DFT code gives the electrons' response and force constants. A repeat uses VASP. Our own scripts take slopes where runs give only forces or Berry phases, impose symmetry and sum rules, find the modes, and apply Gonze and Lee's formulas."}, "notes": ["Our DFT code calculated the response to a field and the vibrations at Γ by perturbation theory in PBE+U, for the relaxed crystal, in its magnetic order and averaged over that order's domains."], "structure": {"cell": {"a": 4.312, "b": 15.279, "c": 5.859}, "sites": [["Ba", "4a", 0, 0.1546, 0], ["Fe", "4a", 0, 0.4142, 0.0412], ["F", "4a", 0, 0.0848, 0.5578], ["F", "4a", 0, 0.3028, 0.2388], ["F", "4a", 0, 0.3289, 0.7663], ["F", "4a", 0, 0.4668, 0.3978]], "relaxed_in": "PBE+U (U = 3.5 eV on Fe)", "starting_structure": "a measured one from the Crystallography Open Database"}, "values": {"electronic_permittivity": 2.49, "static_permittivity": 12.7, "refractive_index": 1.579, "birefringence": 0.042, "lowest_optical_vibration_at_Γ_in_cm⁻¹": 51, "highest_vibration_at_Γ_without_the_longitudinal_shift_in_cm⁻¹": 445, "highest_vibration_at_Γ_with_the_longitudinal_shift_in_cm⁻¹": 479}, "notes_on_the_results": {"notes": ["Electronic permittivity ε∞, with the ions held: 2.56 along a, 2.43 along b and 2.50 along c, with a mean of 2.49. Well below the gap and above the vibrations, the mean gives a refractive index of 1.579, and the birefringence is 0.042.", "Born charges in e, as means over directions: Ba +2.67 (principal values +2.32, +2.80 and +2.88), Fe +2.26, F1 −1.21 (principal values −1.80, −1.05 and −0.78), F2 −1.26, F3 −1.26 (principal values −1.52, −1.22 and −1.03), F4 −1.20 (principal values −1.69, −0.99 and −0.91). For a shift and a field along c they are +2.69, +2.22, −1.00, −1.23, −1.46 and −1.21.", "Static permittivity, with the ions free and the cell held: 9.42 along a, 17.2 along b and 11.5 along c, with a mean of 12.7. Of the 10.2 that the ions add to the mean, 3.29 comes from the vibration at 51 cm⁻¹ (kinetic energy 60% Ba and 31% F), 1.29 from that at 199 cm⁻¹ (66% F and 32% Fe) and 0.85 from that at 141 cm⁻¹ (83% F). The polar vibrations' mean frequency, weighted by what each adds and taken over inverse squares, is 77 cm⁻¹.", "Optical vibrations at Γ, without the longitudinal shift, run from 51 to 445 cm⁻¹, and number 33. The lowest one's kinetic energy is 60% Ba and 31% F, and the highest one's 91% F. With the field that a long polar wave brings, the highest frequency in any direction is 479 cm⁻¹, and that vibration's kinetic energy is 74% F and 25% Fe."]}, "run_times": {"this_calculation": ["Our DFT code, PBE+U DFPT Γ-point phonons, permittivity and Born charges with their ground state (24 atoms, 24 k-points, spin-polarised): 49 min on 16 vCPUs (AMD EPYC)."]}}